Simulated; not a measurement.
{"formula": "Ni3S2", "space_group": "R32", "property": "surface energy and work function", "of": {"face": "(0 1 -1 2)", "terminations": ["half a plane of Ni, with Ni at 0.73 Å and 2 S at 1.43 Å beneath it as cut", "half a plane of Ni, with Ni at 0.73 Å and 2 S at 1.43 Å beneath it as cut"]}, "method": {"name": "r²SCAN on a slab", "program": "dft", "known_error": "In our r²SCAN tests, work functions were 0.2 eV too low on average and up to 0.7 (37 faces of 16 crystals), and five elements' mean surface energies within 21% of measurement; compounds' are untested."}, "notes": ["The slab has no spin, so any moment that Ni would take up at the face is left out.", "The surface stress is rough: in our test on one face of a metal, it went from 0.8 to 1.9 N/m with the mesh and the thickness.", "The cut leaves half of one plane on each side, and a face that ends in a whole plane can have very different values.", "The cut breaks 17.5 Ni–Ni (2.48 to 2.51 Å) and 17.5 Ni–S (2.24 to 2.26 Å) bonds per nm², for the two new faces together.", "The slab's two sides end in the same planes, but their atoms may lie differently, so its energy and stress are their means, and any pair of numbers has one for each.", "The slab is bare and stoichiometric. A learned potential (PET-OMat) chose its cut and starting positions, from which r²SCAN relaxed it, with its middle held. A reconstruction may have been missed, and no other thickness was tried."], "caution": "Some of these results are doubtful; see the notes after them.", "values": {"mean_surface_energy_J_per_m2": 1.0, "work_function_eV": [5.28, 5.27], "mean_tensile_surface_stress_averaged_over_directions_N_per_m": -0.3, "outer_atoms_move_out_from_slab_middle_A": [{"Ni": -1.32}, {"Ni": -1.32}]}, "structure": {"cell": {"a": 5.676, "c": 7.06}, "sites": [["Ni", "9d", 0.7449, 0, 0], ["S", "6c", 0, 0, 0.2455]], "relaxed_in": "r²SCAN", "starting_structure": "a measured one from the Crystallography Open Database", "slab": {"atoms": 50, "thickness_A": 14.3, "surface_cell": {"a": 4.03, "b": 11.35, "gamma": 90.0}}}, "ground_state": {"method": "r²SCAN", "program": "dft", "energy_above_hull_meV_per_atom": 0, "magnetic_order": "none"}, "notes_on_the_results": {"notes": ["Relaxing forms new Ni–S bonds of 2.25 Å in place of severed ones.", "It moves Ni atoms by up to 1.7 Å, so the values are of a face that has rearranged, and may no longer end as it was cut.", "Another cut of this face gives 1.09 J/m², as the mean of its two sides.", "Another cut of this face gives 1.08 J/m²."]}, "run_times": {"this_property": ["The learned potential PET-OMat, first guess at the structure, which DFT may not use (5 atoms): 10 s on 4 vCPUs (AMD EPYC).", "The learned potential PET-OMat, screening and relaxations of candidate slabs, 3 runs (at most 112 atoms): from 63 s (1 face) to 5.0 min (12 faces) on 16 vCPUs (AMD EPYC), summing to 8.2 min.", "r²SCAN relaxation in a fixed cell, 6 runs (cell with vacuum): from 28 s (20 atoms, 81 k-points, 4 steps) to 2.9 min (60 atoms, 36 k-points, 6 steps) on 16 vCPUs (AMD EPYC), summing to 10 min.", "r²SCAN single point, 9 runs: from 33 s (20 atoms, 196 k-points, cell with vacuum) to 4.3 min (50 atoms, 70 k-points, cell with vacuum) on 16 vCPUs (AMD EPYC), summing to 14 min.", "r²SCAN single point, 3 runs (5 atoms): from 59 s (3,332 k-points) to 1.9 min (3,220 k-points) on 4 vCPUs (AMD EPYC), summing to 4.7 min.", "Together these used 8.8 vCPU-hours.", "These runs were for 6 cuts of its faces together."]}}